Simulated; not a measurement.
{"formula": "Cr2CAs", "space_group": "R-3m", "property": "optical response and colour of a metal", "method": {"name": "r²SCAN", "program": "dft", "known_error": "In our tests on 21 metals, its reflectance near 633 nm missed the measured one by 4 percentage points in the median, but by 19 to 28 in copper, TiN and AuAl₂, and in an earlier test by 38 in VN."}, "notes": ["The spectrum is that of independent particles, without local fields or spin–orbit coupling. The free electrons' damping isn't calculated, but taken as 0.1 eV. The transitions between bands are smeared by 0.1 eV, and their lifetimes, which would smooth peaks and dips, are left out.", "A reflectance is a flat surface's at normal incidence, and the colour is that of its mirror reflection in daylight. They and ε are means over polarisations. The film is free-standing and has that mean ε, and the sunlight is AM1.5G. The sphere is far smaller than the wavelength, and a value for a range is a mean over photon energy. The dip is the lowest clear local minimum from 390 to 750 nm, and its place is only rough.", "These are the figures of the magnetic order that is given, and can change much with that order. The plasma energy and colour can be far off if the moments are false.", "The lowest plasmon is taken as the first energy at which ε₁ rises through zero with an ε₂ under 2, or under 5 if that zero is sharp. The strongest peak of energy loss can lie far higher. Over 8 eV ε₁ often grazes zero, so the plasmon can be many eV wide, and another zero could have counted. Its energy hasn't been tested against measurement.", "The remaining notes are on the crystal's structure and ground state.", "r²SCAN puts the magnetic metals Cr, Fe and Co too low in energy beside many of their compounds, so one that has been made can seem unstable, most of all where that element is among its competing phases.", "r²SCAN can give a metal moments that are too large, or that the real one lacks, and can choose the wrong order."], "caution": "The crystal's structure or ground state is in some doubt; see the notes after the results.", "values": {"unscreened_plasma_energy_of_free_electrons_eV": 2.88, "least_unscreened_plasma_energy_over_polarisations_eV": 1.86, "polarisation_of_plasmon_and_onset": "across c", "lowest_plasmon_eV": 21.55, "interband_onset_eV": null, "reflectance_percent": {"450 nm": 51, "550 nm": 56, "633 nm": 58, "650 nm": 58}, "permittivity_at_633_nm": {"ε1": 5.4, "ε2": 31}, "dip_in_reflectance": {"wavelength_nm": 400, "reflectance_percent": 46}, "interband_ε2": {"0.5 eV": 38, "0.75 eV": 28, "1 eV": 25, "1.25 eV": 29, "1.5 eV": 27, "2 eV": 29, "3 eV": 16, "5 eV": 12}, "colour_CIELAB": {"L*": 80, "a*": 0, "b*": 5, "C*": 5}, "sunlight_absorbed_by_an_opaque_piece_percent": 45, "daylight_through_a_10_nm_film_percent": 18, "width_of_hyperbolic_range_eV": 0.0, "absorption_of_a_small_sphere_in_water_um2_per_um3": {"400 to 700 nm": 12, "700 to 1350 nm": 3.4}, "mean_interband_ε2_from_800_to_2500_nm": 29}, "structure": {"cell": {"a": 3.115, "c": 17.227}, "sites": [["Cr", "6c", 0, 0, 0.275], ["C", "3a", 0, 0, 0], ["As", "3b", 0, 0, 0.5]], "relaxed_in": "r²SCAN", "starting_structure": "a calculated one from the Alexandria database"}, "ground_state": {"method": "r²SCAN", "program": "dft", "energy_above_hull_meV_per_atom": 112, "magnetic_order": "antiferromagnetic"}, "notes_on_the_results": {"notes": ["The free electrons' plasma energy is 2.88 eV (3.3 across c and 1.9 along c). The plasmon is given for light polarised across c, where the crystal conducts best. That polarisation's ε₁ first rises through zero at 0.65 eV, but with an ε₂ of 29 that is too damped to count as a plasmon. The lowest zero that is sharp, or has little loss, is the plasmon at 21.55 eV.", "Up to 8 eV, the mean ε₂ of the transitions between bands has a local peak of 32 at 1.9 eV. For light polarised across c, the ε₂ of the transitions between bands is already over 1 at 0.3 eV, the lowest energy that is looked at, so no onset is given. A clear window, in which it stays under 1 just above the plasmon, is looked for only where the plasmon lies under 5 eV.", "At 633 nm, by axis, ε is 8.9 + 32i across c and −1.8 + 27i along c.", "The absorption of a small sphere of it in water has no strong, clear peak between 0.5 and 5 eV, but rises to 45 μm² per μm³ by 5 eV. The sphere's plasmon needs ε₁ near −3.5 and a small ε₂.", "From 3.27 eV to 4.38 eV, ε₁ is negative for one polarisation and positive for another, and that is the widest of several such stretches. But to count as hyperbolic it has to be larger in size than ε₂ in both, and no such range is 0.05 eV wide. Within that stretch it comes nearest at 3.68 eV, where ε is −3.3 + 15i across c and 4.2 + 11i along c.", "The remaining notes are on the crystal's structure and ground state.", "Another structure of this formula, one built by analogy with a form of V₂CAs, in space group P6_3/mmc, lies 41 meV per atom below the crystal."]}, "run_times": {"this_property": ["r²SCAN single point with independent-particle optics (8 atoms, 1,024 k-points, 100 bands, k·p interpolation between the k-points, spin-polarised): 38 s on 16 vCPUs (AMD EPYC)."]}}